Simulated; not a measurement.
{"formula": "LaS", "space_group": "Fm-3m", "property": "the elastic constants, and the bulk, shear and Young's moduli", "method": {"name": "small strains, starting from the crystal as relaxed in BLYP", "program": "our DFT code", "run_in": "BLYP", "as_run": ["Our DFT code strained the relaxed crystal, in BLYP."], "in_general": "The cell is strained slightly along each independent direction, its atoms are relaxed, and the elastic constants are read from the stresses, in the ground state's own method and magnetic order. The moduli are Hill's means for a dense polycrystal at 0 K. They say how a perfect crystal gives at first, and nothing of when it yields or breaks. Our DFT code, VASP or ABINIT gives the forces and stresses, and our own scripts fit the constants to them. Outside our DFT code they also relax the atoms, and they correct VASP's stress for its cutoff."}, "notes": ["Our DFT code strained the relaxed crystal, in BLYP."], "structure": {"cell": {"a": 5.991}, "sites": [["La", "4a", 0, 0, 0], ["S", "4b", 0.5, 0.5, 0.5]], "relaxed_in": "BLYP", "starting_structure": "a measured one from the Crystallography Open Database"}, "values": {"bulk_modulus_in_GPa": 71, "shear_modulus_in_GPa": 36, "Young's_modulus_in_GPa": 92}, "notes_on_the_results": {"notes": ["Elastic constants in GPa (atoms relaxed under strains of about 2%): C₁₁ = 162, C₁₂ = 25.3, C₄₄ = 22.8.", "A polycrystal, by Hill's mean: bulk modulus 70.7 GPa, shear modulus 36.0 GPa, Young's modulus 92.3 GPa, Poisson's ratio 0.28."]}, "run_times": {"this_calculation": ["Our DFT code, BLYP relaxation in a fixed cell for the elastic constants, 2 runs (2 atoms, 19×19×19 k-mesh, 1 step): 10 to 12 s each on 16 vCPUs (Intel Xeon)."]}}